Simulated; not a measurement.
{"about": "The threshold displacement energy is the least kinetic energy that one atom of a crystal has to be given for a defect to be left behind. It decides which ions and electrons damage the crystal in plasma etching, ion implantation and electron microscopy, and it depends strongly on the direction of the kick. This record gathers one atom's thresholds in all the directions that were calculated, each of which has a record of its own. Simulators of implantation and radiation damage take the mean over directions. The damage may be among any of the crystal's elements, and not only the struck one.", "case": "Se, bonded to 3 W, in WSe2 (2H structure)", "method": "Born–Oppenheimer molecular dynamics in r²SCAN, in VASP (plane waves to 300 eV, the PAW files W_sv, Se, the Γ point alone, no spin, and Gaussian smearing of 0.1 eV), in a cell of 150 atoms at the lattice constants of r²SCAN+rVV10. One atom of the relaxed crystal is given the kick, and our own velocity Verlet integrator moves the atoms on VASP's forces. Friction on the half of the atoms that lie farthest from the kick stands in for the rest of the crystal. A trajectory ends once every atom is back on a site of its own element, though not necessarily its first one, or once the damage has stopped changing. What is left is then relaxed, and counts as damage if an atom is still out of place and the cell lies over 0.5 eV above the perfect one. The kick is raised in strides of 20%, or more while no atom gets far, and the first stride that leaves damage is halved. Where an atom first went over 1.8 bonds and came back, at under two thirds of the threshold, the kicks 9.5% on either side are tried too. This is the bulk crystal, in which the next layer stops an atom that would leave a monolayer.", "limits": "The nuclei are classical and start at rest, with no thermal or zero-point motion, which would blur the threshold. The electrons stay in their lowest state without spin, so excited states and doping play no part. The cell as a whole is neutral, though a vacancy and an interstitial in it can take opposite charges. Damage counts as lasting if it's still there at the end, however small the barrier to its healing, so much of it may not survive at room temperature. A stronger kick doesn't always leave more damage, and a narrow window of damage can be missed between the kicks that were tried, or below them.", "tests_of_the_method": "The cell's size, the friction and the rules for ending a trajectory were tested without DFT, on 180 thresholds in eight classical models of Si, diamond, SiC, GaN, CdTe, quartz and MgO, against longer runs in cells of about 4,000 atoms with no friction, and with the damage relaxed in both. Of the thresholds for any damage, 60% were the same and 86% within 20%, but 8% differed by over a factor of 1.5, and those for a vacancy and an interstitial did about as well. In the same models a search in steps of 9.5% found a lower window of damage in a tenth of the cases, a median 30% lower. The PAW files' errors at short range are from two free atoms' energy in r²SCAN, in VASP at 400 eV, less that with all electrons, in PySCF. Of 24 relaxed vacancy–interstitial pairs that were drawn at random (in Al2O3, AlN, GaAs, Ge, MgO, Si3N4, SiC, SiGe, SiO2), and run for 0.5 ps at about 250 K, 24 lasted. ", "lab_check": "In crystals of this sort these thresholds haven't been checked against measurements. In oxides, the same method's least thresholds for O came out 60% and 72% under two measured ones.", "crystal_in_r²SCAN": {"name": "WSe2 (2H structure)", "axes_in_which_directions_are_indexed_Å": {"a": [3.305, 0.0, 0.0], "b": [-1.653, 2.863, 0.0], "c": [0.0, 0.0, 13.18]}, "volume_per_atom_Å³": 20.78, "masses_Da": {"W": 183.84, "Se": 78.97}, "shortest_distance_between_the_supercell's_images_Å": 15.8, "the_struck_atom's_bonds_Å": {"W": [2.53, 2.53, 2.53]}, "note": "The cell, and so its axes and volume, are r²SCAN+rVV10's.", "the_struck_atom's_Bader_charge": -0.55, "mean_Bader_charges": {"W": 1.09, "Se": -0.55}}, "threshold_in_r²SCAN_for_any_lasting_damage": {"least_found": {"eV": 10.4, "direction": "about 3° off the line of one of its bonds, away from that neighbour, 98° from pointing at a bonded neighbour"}, "mean_over_random_directions": {"eV": 33.4, "standard_error_eV": 8.3, "standard_error_as_percent": 25, "directions": 6, "note": "In 1 of its 6 directions, the kick empties a site of another element, and none of Se."}}, "threshold_in_r²SCAN_for_a_vacancy_and_an_interstitial": {"least_found": {"eV": 10.4, "direction": "about 3° off the line of one of its bonds, away from that neighbour, 98° from pointing at a bonded neighbour"}, "mean_over_random_directions": {"eV": 33.4, "standard_error_eV": 8.3, "standard_error_as_percent": 25, "directions": 6, "note": "In 1 of its 6 directions, the kick empties a site of another element, and none of Se."}}, "by_direction_in_r²SCAN": [{"direction": "about 3° off [0 0 0 1], 47° from pointing at a bonded neighbour", "unit_vector": [0.035, -0.037, 0.999], "for_any_lasting_damage_eV": 41.0, "for_a_vacancy_and_an_interstitial_eV": 41.0, "note": "The site that is emptied is one of W."}, {"direction": "about 3° off [0 0 0 −1], 128° from pointing at a bonded neighbour", "unit_vector": [0.051, 0.006, -0.999], "for_any_lasting_damage_eV": 44.8, "for_a_vacancy_and_an_interstitial_eV": 44.8, "note": "The site that is emptied is one of W."}, {"direction": "about 3° off [1 1 −2 0], 47° from pointing at a bonded neighbour", "unit_vector": [0.454, 0.891, -0.003], "for_any_lasting_damage_eV": 28.4, "for_a_vacancy_and_an_interstitial_eV": 28.4, "note": "This direction was run again in a slightly larger cell of another shape. The first, which other directions use, repeats along the kick after only five Se atoms, and in WSe2 a chain of replacements moved all five."}, {"direction": "about 3° off [1 0 −1 0], 65° from pointing at a bonded neighbour", "unit_vector": [0.849, 0.526, 0.043], "for_any_lasting_damage_eV": 49.1, "for_a_vacancy_and_an_interstitial_eV": 49.1}, {"direction": "about 3° off the line of one of its bonds, towards that neighbour, 3° from pointing at a bonded neighbour", "unit_vector": [-0.621, -0.368, 0.692], "for_any_lasting_damage_eV": 34.2, "for_a_vacancy_and_an_interstitial_eV": 34.2, "note": "The site that is emptied is one of W."}, {"direction": "about 3° off the line of one of its bonds, away from that neighbour, 98° from pointing at a bonded neighbour", "unit_vector": [0.644, 0.339, -0.686], "for_any_lasting_damage_eV": 10.4, "for_a_vacancy_and_an_interstitial_eV": 10.4}, {"direction": "random direction 1, along [−1 0.24 0.76 0.03], 38° from pointing at a bonded neighbour", "unit_vector": [-0.954, -0.29, 0.073], "for_any_lasting_damage_eV": 26.0, "for_a_vacancy_and_an_interstitial_eV": 26.0}, {"direction": "random direction 2, along [−0.18 −0.82 1 0.12], 50° from pointing at a bonded neighbour", "unit_vector": [-0.157, -0.947, 0.28], "for_any_lasting_damage_eV": 49.1, "for_a_vacancy_and_an_interstitial_eV": 49.1}, {"direction": "random direction 3, along [0.7 0.3 −1 0.48], 31° from pointing at a bonded neighbour", "unit_vector": [0.426, 0.458, 0.78], "for_any_lasting_damage_eV": 64.5, "for_a_vacancy_and_an_interstitial_eV": 64.5}, {"direction": "random direction 4, along [−0.11 −0.89 1 −0.55], 104° from pointing at a bonded neighbour", "unit_vector": [-0.057, -0.595, -0.802], "for_any_lasting_damage_eV": 11.4, "for_a_vacancy_and_an_interstitial_eV": 11.4, "doubts": ["Some of these results are doubtful; see the notes after them."], "notes_on_the_results": {"doubts": ["At 11.9 eV the total energy drifted by -0.4 eV, or 3% of the kick."]}}, {"direction": "random direction 5, along [−1 0.04 0.96 0.42], 4° from pointing at a bonded neighbour", "unit_vector": [-0.632, -0.336, 0.698], "for_any_lasting_damage_eV": 34.2, "for_a_vacancy_and_an_interstitial_eV": 34.2, "note": "The site that is emptied is one of W."}, {"direction": "random direction 6, along [0.8 −1 0.2 −0.14], 60° from pointing at a bonded neighbour", "unit_vector": [0.719, -0.616, -0.322], "for_any_lasting_damage_eV": 15.0, "for_a_vacancy_and_an_interstitial_eV": 15.0, "doubts": ["Some of these results are doubtful; see the notes after them."], "notes_on_the_results": {"doubts": ["At 15.7 eV the total energy drifted by -0.5 eV, or 3% of the kick."]}}], "structures": {"about": "Lengths are in Å, positions are Cartesian, and atoms are counted from 0.", "primitive_cell": {"symbols": ["W", "W", "Se", "Se", "Se", "Se"], "cell": [[3.3054, 0.0, 0.0], [-1.6527, 2.8625, 0.0], [0.0, 0.0, 13.1797]], "positions": [[0.0, 1.9084, 3.2949], [1.6527, 0.9542, 9.8848], [0.0, 1.9084, 8.2177], [1.6527, 0.9542, 4.962], [1.6527, 0.9542, 1.6278], [0.0, 1.9084, 11.5519]]}, "struck_atom_of_the_primitive_cell": 2, "supercell_in_primitive_vectors": [[3, 2, -1], [2, 3, 1], [5, 0, 0]], "struck_atom_of_the_supercell": {"number": 2, "starts_at": [0.0, 1.908, 8.22]}}, "run_times": ["a leg of a r²SCAN trajectory in VASP, 135 runs (150 to 168 atoms): 401 to 7,379 s each on 32 vCPUs (AMD EPYC, Intel Xeon).", "r²SCAN relaxation after a trajectory, in VASP, 17 runs (150 to 168 atoms): 480 to 1,183 s each on 32 vCPUs (AMD EPYC, Intel Xeon)."]}